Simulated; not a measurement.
{"formula": "CsPbF3", "space_group": "R3c", "property": "dielectric response", "method": {"name": "r²SCAN perturbation theory, at 0 K", "program": "dft", "known_error": "In our tests of r²SCAN on salts of Pb or Bi, without spin–orbit coupling, the static permittivity was typically 17% from the measured one and up to 68% (12 crystals), and no electronic permittivity under 10 was compared with a measurement."}, "notes": ["r²SCAN can greatly overstate the polar distortion of a salt of Pb or Bi, and the frequencies and the static permittivity may then be well off.", "The indices and the reflectance, at normal incidence, hold well below the gap and above the vibrations, and the polarisability is by Clausius and Mossotti's relation. A single permittivity is a mean over directions, and the single index and the reflectance follow from the mean electronic permittivity. The principal indices are listed lowest first, and the birefringence is their spread.", "Tensors have x along a and y in the plane of a and b, and a Born tensor is that of the atom at its site's listed position, with a row for each direction of the field.", "The listed frequencies are harmonic, at Γ and transverse, with each degenerate set given once. Stability away from Γ wasn't calculated.", "The static permittivity is for a cell that keeps its shape, so it leaves out any part from a piezoelectric strain.", "The remaining notes are on the crystal's structure and ground state.", "Without spin–orbit coupling, the gap in r²SCAN of a halide of Tl or Pb is typically about 10% too narrow.", "With spin–orbit coupling a gap in r²SCAN is usually too narrow, so it needn't be nearer the real one than the gap without."], "values": {"static_permittivity": 13.6, "electronic_permittivity": 2.78, "ionic_permittivity": 10.8, "refractive_index": 1.67, "principal_refractive_indices": [1.667, 1.667, 1.67], "birefringence": 0.003, "reflectance_below_the_gap": 0.063, "electronic_polarisability_Å3_per_formula_unit": 9.83, "static_permittivity_tensor": [[14.5, 0, 0], [0, 14.5, 0], [0, 0, 11.9]], "electronic_permittivity_tensor": [[2.78, 0, 0], [0, 2.78, 0], [0, 0, 2.79]], "born_charges_e": [{"site": "Cs", "mean": 1.32, "tensor": [[1.32, 0.01, 0], [-0.01, 1.32, 0], [0, 0, 1.32]]}, {"site": "Pb", "mean": 3.16, "tensor": [[3.19, 0.15, 0], [-0.15, 3.19, 0], [0, 0, 3.1]]}, {"site": "F", "mean": -1.49, "tensor": [[-1.78, -0.63, 0.8], [-0.6, -1.23, 0.51], [0.77, 0.49, -1.47]]}], "infrared_active_frequencies_cm-1": [59, 62, 66, 70, 92, 98, 105, 116, 121, 159, 171, 197, 309], "permittivity_that_each_adds": [0.02, 1.12, 0.13, 0.6, 0.51, 0.28, 0.39, 0.0, 0.08, 3.99, 1.86, 1.83, 0.01], "other_optical_frequencies_cm-1": [63, 81, 121, 167, 410], "highest_polar_longitudinal_frequency_cm-1": 349}, "measured": ["Measured on CsPbF3 (Pm-3m): refractive index 1.599 (powder, at 589 nm, grain immersion)."], "structure": {"cell": {"a": 6.911, "c": 16.019}, "sites": [["Cs", "6a", 0, 0, 0], ["Pb", "6a", 0, 0, 0.2495], ["F", "18b", 0.04, 0.4622, 0.008]], "relaxed_in": "r²SCAN", "starting_structure": "a measured one from the Crystallography Open Database"}, "ground_state": {"method": "r²SCAN", "program": "dft", "energy_above_hull_meV_per_atom": 0, "magnetic_order": "none"}, "notes_on_the_results": {"notes": ["Of the 10.8 that the ions add to the mean permittivity, 3.99 comes from the vibration at 159 cm⁻¹ (kinetic energy 87% F and 13% Pb), 1.86 from that at 171 cm⁻¹ (95% F) and 1.83 from that at 197 cm⁻¹ (87% F and 13% Pb). The lowest vibration that adds 0.1 or more is at 62 cm⁻¹ (64% Cs and 31% Pb), and adds 1.12. The polar vibrations' mean frequency, weighted by what each adds and taken over inverse squares, is 113 cm⁻¹.", "The lowest optical vibration's kinetic energy is 69% Cs and 30% F, and the highest one's 98% F."]}, "run_times": {"this_property": ["r²SCAN DFPT Γ-point phonons, permittivity and Born charges with their ground state (10 atoms, 50 k-points, further k-points of its own for the field's response): 18 s on 16 vCPUs (AMD EPYC)."]}}